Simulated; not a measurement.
{"formula": "CrHfVO6", "space_group": "P4_2nm", "property": "band gap and magnetic moments under pressure", "method": {"name": "r²SCAN+U (U = 1 eV on Cr and 1 eV on V), from cells of slightly less and more volume with the shape and atoms relaxed, at 0 K", "program": "dft", "known_error": "In our tests of r²SCAN on nine mostly stiff crystals without moments, the gap's dE/d ln V was on average 1.0 eV from the measured one and its dE/dP 7 meV per GPa, though a soft crystal's error per GPa can be many times that, and those tests say nothing of a magnet's slopes."}, "notes": ["The slopes leave out spin–orbit coupling, which can change them.", "The remaining notes are on the crystal's structure and ground state.", "In our tests on oxides, the gap in r²SCAN with a U missed measured ones by 0.5 eV on average, and was about as often too wide as too narrow.", "r²SCAN+U can choose the wrong magnetic order, or give one to a crystal that really has none."], "caution": "Some of these results are doubtful; see the notes after them.", "values": {"gap_slope_with_pressure_meV_per_GPa": -15.9, "gap_slope_with_log_volume_eV": 3.52, "least_direct_gap_slope_with_log_volume_eV": 3.19, "log_moment_slope_with_log_volume": 0.18, "hydrostatic_bulk_modulus_GPa": 221}, "structure": {"cell": {"a": 4.622, "c": 8.989}, "sites": [["Cr", "2a", 0, 0, 0], ["Hf", "2a", 0, 0, 0.3298], ["V", "2a", 0, 0, 0.6632], ["O", "4c", 0.1838, 0.1838, 0.8286], ["O", "4c", 0.1962, 0.1962, 0.5178], ["O", "4c", 0.2081, 0.2081, 0.1627]], "relaxed_in": "r²SCAN+U (U = 1 eV on Cr and 1 eV on V)", "starting_structure": "a calculated one from the Alexandria database"}, "ground_state": {"method": "r²SCAN+U", "program": "dft", "energy_above_hull_meV_per_atom": 95, "band_gap_eV": 0.86, "band_gap_with_spin_orbit_eV": 0.86, "magnetic_order": "ferromagnetic"}, "notes_on_the_results": {"notes": ["With 2% less and more volume (steps of 0.02 in ln V), and the shape and atoms relaxed, in the same magnetic order, the pressure changes by +4.65 and −4.20 GPa, which is a bulk modulus of 221 GPa. Each 1% of volume changes a by 0.39% and c by 0.22%.", "The r²SCAN+U gap changes by −69 meV when squeezed and by +72 meV when stretched, so dE/d ln V is 3.52 eV and dE/dP is −15.9 meV per GPa.", "The least direct gap changes by −63 meV when squeezed and by +65 meV when stretched, so its dE/d ln V is 3.19 eV and its dE/dP is −14.4 meV per GPa.", "The integral of the spin density's size, which is 0.37 μB per atom, changes by −0.35% when squeezed and by +0.38% when stretched, so d ln m/d ln V is 0.18. The net moment doesn't change.", "Its elastic constants didn't settle whether the structure is mechanically stable, and these results are for it with its symmetry kept."]}, "run_times": {"this_property": ["r²SCAN+U relaxation in a fixed cell, 5 runs (18 atoms, 192 k-points, spin-polarised): from 25 s (1 step) to 1.9 min (5 steps) on 16 vCPUs (Intel Xeon), summing to 4.8 min.", "r²SCAN+U single point with band energies, 3 runs (18 atoms, 192 k-points, bands at 31 k-points, spin-polarised): 24 to 29 s each on 16 vCPUs (Intel Xeon), summing to 79 s.", "Together these used 98 vCPU-minutes."]}}